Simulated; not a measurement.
{"formula": "SrErCuS3", "space_group": "Cmcm", "property": "surface energy and band edges", "of": {"face": "(1 3 0)", "termination": "Cu, with SrS at 0.53 Å beneath it as cut"}, "method": {"name": "r²SCAN on a slab, with HSE06 for the band edges that are marked so", "program": "our DFT code", "known_error": "In our tests on ten faces, ionisation energies were on average 0.4 eV off in HSE06 and 0.8 in r²SCAN, and up to 1.1 and 1.7 too low (MgO), and seven faces' affinities 0.3 and 0.4 eV off on average, and up to 0.9 and 1.2; the surface energy is untested."}, "notes": ["The cut breaks 6.8 Sr–S (2.98 to 3.08 Å), 4.5 Er–S (2.72 Å) and 2.3 Cu–S (2.37 Å) bonds per nm², besides 4.5 Er–Cu (3.21 Å) contacts, for the two new faces together.", "The band edges leave out the 4f levels of Er, which may really lie in the gap and set the ionisation energy or the affinity.", "The slab is bare and stoichiometric. A learned potential (PET-OMat) chose its cut and starting positions, from which r²SCAN relaxed it, with its middle held. A reconstruction may have been missed.", "The remaining notes are on the crystal's structure and ground state.", "Er is calculated as trivalent, with its 4f electrons held in the core, so their moment and levels are left out. Its PAW file is pslibrary's, regenerated with an added f projector that was set by agreement with VASP.", "r²SCAN puts Cu's and Ag's filled d levels too high, so such a compound's gap is typically 0.6 to 1.1 eV too narrow, and can close."], "values": {"surface_energy_J_per_m2": 0.58, "ionisation_energy_eV": 4.18, "electron_affinity_eV": 2.62, "ionisation_energy_hse06_eV": 4.72, "electron_affinity_hse06_eV": 2.48, "gap_at_face_eV": 1.55, "tensile_surface_stress_averaged_over_directions_N_per_m": 1.0, "outer_atoms_move_out_from_slab_middle_A": {"Cu": -0.45}}, "structure": {"cell": {"a": 3.91, "b": 12.998, "c": 10.105}, "sites": [["Sr", "4c", 0, 0.2517, 0.25], ["Er", "4a", 0, 0, 0], ["Cu", "4c", 0, 0.5277, 0.25], ["S", "4c", 0, 0.9249, 0.25], ["S", "8f", 0, 0.3646, 0.5675]], "relaxed_in": "r²SCAN", "starting_structure": "a measured one from the Crystallography Open Database", "slab": {"atoms": 72, "thickness_A": 17.4, "surface_cell": {"a": 8.75, "b": 10.11, "gamma": 90.0}}}, "ground_state": {"method": "r²SCAN", "program": "our DFT code", "energy_above_hull_meV_per_atom": 0, "magnetic_order_without_4f_moments": "none"}, "run_times": {"this_property": ["The learned potential PET-OMat, first guess at the structure, which DFT may not use (12 atoms): 10 s on 4 vCPUs (AMD EPYC).", "The learned potential PET-OMat, screening and relaxations of candidate slabs, 3 runs (at most 128 atoms): from 54 s (1 face) to 5.7 min (13 faces) on 16 vCPUs (AMD EPYC), summing to 7.5 min.", "Our DFT code, r²SCAN relaxation in a fixed cell, 6 runs (cell with vacuum): from 24 s (48 atoms, 4 k-points, 4 steps) to 89 s (72 atoms, 10 k-points, 7 steps) on 16 vCPUs (AMD EPYC), summing to 4.5 min.", "Our DFT code, r²SCAN single point, 7 runs (cell with vacuum): from 15 s (48 atoms, 4 k-points) to 59 s (72 atoms, 12 k-points) on 16 vCPUs (AMD EPYC), summing to 4.0 min.", "Our DFT code, r²SCAN single point, 6 runs: from 19 s (12 atoms, 54 k-points) to 73 s (36 atoms, 5 k-points, cell with vacuum) on 4 vCPUs (Intel Xeon), summing to 4.7 min.", "Our DFT code, r²SCAN single point with band energies, 3 runs (cell with vacuum): from 75 s (72 atoms, 6 k-points, bands at 14 k-points) to 3.0 min (72 atoms, 12 k-points, bands at 21 k-points) on 16 vCPUs (AMD EPYC), summing to 5.8 min.", "Our DFT code, r²SCAN single point with band energies, 2 runs (12 atoms, bands at 1 k-point): 12 s (24 k-points) and 13 s (48 k-points) on 4 vCPUs (Intel Xeon).", "Our DFT code, HSE06 single point, 4 runs: from 46 s (12 atoms, 48 k-points) to 1.8 h (48 atoms, 4 k-points, cell with vacuum) on 16 vCPUs (AMD EPYC), summing to 2.5 h.", "Together these used 46 vCPU-hours.", "These runs were for 3 cuts of its faces together."]}}